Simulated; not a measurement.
{"formula": "AgPtSbO6", "space_group": "P-31c", "property": "band gap", "method": {"name": "HSE06, without phonons or spin–orbit coupling", "program": "dft", "known_error": "We have no test on such magnets, and in our tests on 44 magnetic insulators of 3d metals HSE06 missed the measured gap by 0.7 eV on average."}, "notes": ["HSE06 with spin–orbit coupling isn't set up here for magnets.", "Spin–orbit coupling, which is left out, may change this gap.", "The remaining notes are on the crystal's structure and ground state.", "Without a U, r²SCAN can turn an insulating oxide or halide with moments into a metal.", "r²SCAN can give a metal moments that are too large, or that the real one lacks, and can choose the wrong order."], "structure": {"cell": {"a": 5.234, "c": 9.184}, "sites": [["Ag", "2b", 0, 0, 0], ["Pt", "2c", "1/3", "2/3", 0.25], ["Sb", "2d", "2/3", "1/3", 0.25], ["O", "12i", 0.003, 0.365, 0.1325]], "relaxed_in": "r²SCAN", "starting_structure": "a calculated one from the Alexandria database"}, "values": {"band_gap_eV": 0.61, "gap_type": "direct", "valence_top_at": "L", "conduction_bottom_at": "L", "least_direct_gap_eV": 0.61, "band_gap_with_spin_orbit_eV": null, "sizes_of_the_largest_moments_within_atomic_spheres_μB": {"Ag": 0.69, "O": 0.14}}, "ground_state": {"method": "r²SCAN", "program": "dft", "energy_above_hull_meV_per_atom": 93, "band_gap_eV": 0.0, "band_gap_with_spin_orbit_eV": 0.0, "magnetic_order": "antiferromagnetic"}, "notes_on_the_results": {"notes": ["The structure was relaxed as a metal's, since r²SCAN leaves it no gap."]}, "run_times": {"this_property": ["HSE06 single point with band energies, 3 runs (18 atoms, 75 k-points, spin-polarised): from 53 s (bands at 10 k-points) to 1.8 min (bands at 12 k-points) on 16 vCPUs (AMD EPYC), summing to 4.0 min.", "PBEsol+U single point, 6 runs (18 atoms, 18 k-points, spin-polarised): 10 to 15 s each on 4 vCPUs (AMD EPYC), summing to 79 s.", "PBEsol+U search for the lowest filling of the orbitals (18 atoms, 18 k-points, spin-polarised, light settings): 9 s on 4 vCPUs (AMD EPYC).", "Together these used 70 vCPU-minutes."]}}